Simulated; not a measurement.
{"formula": "La2GeS5", "space_group": "P2_1/c", "property": "band gap", "method": {"name": "HSE06, without phonons or spin–orbit coupling, but for the values that name the coupling", "program": "dft", "known_error": "In our tests on 150 semiconductors to which it gave 1 to 4 eV, HSE06 missed the measured gap by 0.3 eV on average, and was up to about 1 eV too narrow in ionic ones."}, "notes": ["Coordinates of k are in the reciprocal axes of the conventional cell."], "caution": "The crystal's structure or ground state is in some doubt; see the notes after the results.", "structure": {"cell": {"a": 7.697, "b": 12.791, "c": 7.961, "beta": 101.33}, "sites": [["La", "4e", 0.1594, 0.1667, 0.1333], ["La", "4e", 0.2394, 0.5933, 0.0423], ["Ge", "4e", 0.338, 0.6166, 0.5921], ["S", "4e", 0.1297, 0.7054, 0.6966], ["S", "4e", 0.1365, 0.1206, 0.4979], ["S", "4e", 0.1713, 0.5272, 0.3823], ["S", "4e", 0.4198, 0.0068, 0.2827], ["S", "4e", 0.4641, 0.2319, 0.9511]], "relaxed_in": "r²SCAN", "starting_structure": "a measured one from the Crystallography Open Database"}, "values": {"band_gap_eV": 3.02, "gap_type": "indirect", "valence_top_at": "Γ", "conduction_bottom_at": "zone-boundary point k = (0.5, 0, 0)", "least_direct_gap_eV": 3.18, "least_direct_gap_at": "Γ", "band_gap_with_spin_orbit_eV": 3.01}, "ground_state": {"method": "r²SCAN", "program": "dft", "energy_above_hull_meV_per_atom": 0, "band_gap_eV": 2.39, "magnetic_order": "none"}, "notes_on_the_results": {"notes": ["The gap with spin–orbit coupling is HSE06's, less the 0.01 eV that the coupling takes from the gap in r²SCAN on this structure.", "The remaining notes are on the crystal's structure and ground state.", "Learned potentials relaxed some other structures of this formula and put them higher, and DFT didn't calculate them, so one may still be lower."]}, "run_times": {"this_property": ["HSE06 single point with band energies (32 atoms, 12 k-points, bands at 5 k-points): 45 s on 32 vCPUs (AMD EPYC).", "r²SCAN+SOC single point with band energies (32 atoms, 12 k-points, with a search for the band edges over many further k-points): 62 s on 16 vCPUs (AMD EPYC).", "Together these used 41 vCPU-minutes.", "Of these, the runs added for a study of the band edges with spin–orbit coupling (methods run: r²SCAN+SOC) used 17 vCPU-minutes.", "A calculation may also rest on runs that weren't added for it."]}}